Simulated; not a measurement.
{"formula": "ZnP", "space_group": "Pbca", "property": "large polarons", "method": {"name": "r²SCAN, by Fröhlich's model and Feynman's solution of it, from the band masses, the Born charges and the vibrations at Γ", "program": "dft", "known_error": "In our tests on six simple semiconductors and halides, the electrons' coupling lay within 20% of the value that follows from measurements in five (listed by Devreese, arXiv:cond-mat/0004497) and was half of it in CuCl (whose measured phonon we took from memory), and holes, edges of d or f bands and compounds of Pb, Bi or Po weren't tested."}, "notes": ["Masses are in electron masses, at the polar phonons' energy from each band edge, and α is the Fröhlich coupling. The model leaves out short-range forces, which can trap a carrier whatever its α.", "Here k is in the reciprocal vectors of the cell that is given."], "caution": "Some of these results are doubtful; see the notes after them.", "structure": {"cell": {"a": 5.404, "b": 6.97, "c": 7.292}, "sites": [["Zn", "8c", 0.0305, 0.1186, 0.1359], ["P", "8c", 0.1309, 0.5675, 0.9052]], "relaxed_in": "r²SCAN", "starting_structure": "a calculated one, made by putting other elements into a structure from the Materials Project or the Crystallography Open Database and relaxing it with the learned potential PET-OMat"}, "values": {"electron_frohlich_coupling": null, "electron_polaron_binding_meV": null, "electron_polaron_mass_m_e": null, "hole_frohlich_coupling": 0.336, "hole_polaron_binding_meV": 9.7, "hole_polaron_mass_m_e": 0.44, "mean_longitudinal_polar_phonon_meV": 29}, "ground_state": {"method": "r²SCAN", "program": "dft", "energy_above_hull_meV_per_atom": 43, "magnetic_order": "none"}, "notes_on_the_results": {"notes": ["ε∞ is 13.33 and ε₀ is 18.9, and 1/ε∞ − 1/ε₀, as a mean over directions, is 0.0222. The longitudinal polar modes that screen most lie between 15 and 40 meV.", "Electrons, at a point near k = (0, 0, 0.4): the conductivity mass is 0.36, and α uses ⟨√m⟩² = 0.36. Summed over the polar modes, α is 0.30, and with a mean phonon of 29 meV the length √(ħ/2mω) is 19.0 Å. The polaron is bound by 8.6 meV, and its mass is 0.38. None of these numbers for the electrons counts as a value, since in r²SCAN another valley at a point near k = (0.29, 0.26, 0.12), or a flat stretch of the band, lies within 0.05 eV of their edge, and the model leaves that out.", "Holes, at a point near k = (0.44, 0.01, 0): the conductivity mass is 0.41, and α uses ⟨√m⟩² = 0.47. Summed over the polar modes, α is 0.34, and with a mean phonon of 29 meV the length √(ħ/2mω) is 16.9 Å. The polaron is bound by 9.7 meV, and its mass is 0.44. With the band's anisotropy, the coupling is taken to add to the polaron's mass as α = 0.40 would in a round band. By direction and band, the masses run from about 0.25 to 1.4 or more, so one mass stands for them only roughly.", "With so narrow a calculated gap, ε∞ and a light band's mass can be far off, and the polarons' values with them.", "The remaining notes are on the crystal's structure and ground state.", "At its size, the gap in r²SCAN is typically 20 to 40% too narrow, by our tests, and can be under half the real one."]}, "run_times": {"this_property": ["r²SCAN DFPT Γ-point phonons, permittivity and Born charges with their ground state (16 atoms, 72 k-points, further k-points of its own for the field's response): 2.5 min on 16 vCPUs (Intel Xeon).", "r²SCAN single point with band energies, 2 runs (16 atoms, 48 k-points): 17 s (bands at 105 k-points) and 20 s (bands at 197 k-points) on 16 vCPUs (Intel Xeon).", "r²SCAN single point with band energies, 2 runs (16 atoms, 48 k-points): 14 s (bands at 1 k-point) and 22 s (bands at 17 k-points) on 4 vCPUs (Intel Xeon).", "Together these used 52 vCPU-minutes."]}}